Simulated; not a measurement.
{"formula": "Ba4Sr3Ca2", "space_group": "C2/m", "property": "relaxed structure and formation energy", "method": {"name": "r²SCAN", "program": "dft", "known_error": "On alloys and other crystals with few anions or none in our tests, it missed measured formation enthalpies by 0.05 eV per atom and volumes by 1.5% on average. Its competing phases and elements may have used any of our builds. Put on one zero, their energies agreed within 0.13 meV per atom in nine of ten, but about one magnetic run in fifty ended in another state."}, "notes": ["A learned potential took the relaxation's first steps, and DFT finished it. No distortion of lower symmetry was looked for, except any that an order of spins or orbitals brings, so the crystal may be unstable against one.", "The hull is built from a list of measured and predicted phases of these elements, in the same method. Most of those were relaxed by a learned potential and then loosely by DFT, which in a few left the potential's cell as it was.", "The states at the Fermi level are averaged over about 0.1 eV.", "A label such as Ba1 counts that element's sites, in the structure's order.", "The formation energy is relative to bcc Ba, fcc Sr (ferromagnetic in r²SCAN, unlike the real metal; the moments lower that metal by about 8 meV per Sr atom) and fcc Ca.", "Our list of phases has no other structure of this formula, so none was compared."], "caution": "Some of these results are doubtful; see the notes after them.", "values": {"formation_energy_eV_per_atom": 0.011, "energy_above_hull_meV_per_atom": 27, "cohesive_energy_eV_per_atom": 1.96, "band_gap_eV": 0.0, "states_at_fermi_level_per_eV_per_atom": 0.75, "unenhanced_sommerfeld_coefficient_mJ_per_K2_per_mol_of_atoms": 1.77, "density_g_per_cm3": 2.89, "volume_Å3_per_atom": 56.94, "magnetic_order": "ferrimagnetic", "kind_of_order_is_decided_in_this_method": true, "net_moment_μB_per_formula_unit": 0.07, "dimensions_of_bonding": 3, "is_polar": false, "nearest_neighbours_Å": {"Ca–Ca": 3.95, "Sr–Ca": 4.12, "Ba–Ba": 4.13, "Sr–Sr": 4.13, "Ba–Ca": 4.15}, "neighbours": {"Ba1": "6 Ba (2 at 4.13, 3 at 4.26 and 1 at 4.79 Å), 1 Ca at 4.15 Å and 4 Sr (1 at 4.16, 1 at 4.26 and 2 at 4.80 Å)", "Ba2": "3 Ca (2 at 4.18 and 1 at 4.35 Å), 5 Sr at 4.23 to 4.91 Å and 6 Ba (3 at 4.26, 1 at 4.79 and 2 at 4.82 Å)", "Sr1": "2 Ca at 4.12 Å, 6 Ba (2 at 4.16 and 4 at 4.91 Å) and 4 Sr at 4.21 Å [2 more Ca at 4.74 Å]", "Sr2": "3 Sr (1 at 4.13 and 2 at 4.21 Å), 2 Ca at 4.14 Å and 6 Ba at 4.23 to 4.80 Å [2 more Ca at 4.78 Å]", "Ca": "1 Ca at 3.95 Å, 3 Sr (1 at 4.12 and 2 at 4.14 Å) and 4 Ba (1 at 4.15, 2 at 4.18 and 1 at 4.35 Å)"}, "lowest_mixture_of_other_formulas": [{"formula": "Ba13Sr2", "space_group": "P-1", "share_of_atoms": 0.513, "formation_energy_eV_per_atom": -0.022, "structure_is_from": "Alexandria"}, {"formula": "Sr2Ca", "space_group": "P-3m1", "share_of_atoms": 0.397, "formation_energy_eV_per_atom": -0.01, "structure_is_from": "our own calculations"}, {"formula": "Ca", "share_of_atoms": 0.09}], "energy_above_that_mixture_meV_per_atom": 27}, "structure": {"cell": {"a": 19.986, "b": 6.874, "c": 7.958, "beta": 110.36}, "sites": [["Ba", "4i", 0.218, 0, 0.0943], ["Ba", "4i", 0.3328, 0, 0.6571], ["Sr", "2a", 0, 0, 0], ["Sr", "4i", 0.4439, 0, 0.2272], ["Ca", "4i", 0.1037, 0, 0.5476]], "relaxed_in": "r²SCAN", "before_relaxation": {"source": "a calculated one from the Alexandria database", "space_group": "C2/m", "cell": {"a": 19.691, "b": 6.795, "c": 7.92, "beta": 111.25}, "sites": [["Ba", "4i", 0.2197, 0, 0.1009], ["Ba", "4i", 0.3329, 0, 0.6595], ["Sr", "2a", 0, 0, 0], ["Sr", "4i", 0.443, 0, 0.2276], ["Ca", "4i", 0.106, 0, 0.5525]]}}, "notes_on_the_results": {"notes": ["The relaxed crystal is itself among the listed phases, one from Alexandria.", "DFT often gives a metal weak moments that the real one lacks, so this one's may not be real."]}, "run_times": {"relaxation_and_ground_state": ["The learned potential PET-MAD, first guess at the structure, which DFT may not use (9 atoms): 12 s on 4 vCPUs (AMD EPYC).", "r²SCAN single point, 2 runs (9 atoms): 15 s (60 k-points, light settings) and 54 s (24 k-points, spin-polarised) on 4 vCPUs (AMD EPYC).", "r²SCAN single point, 2 runs (9 atoms, 60 k-points, spin-polarised, light settings): 22 to 32 s each on 16 vCPUs (AMD EPYC).", "r²SCAN relaxation, 4 runs (9 atoms): from 15 s (200 k-points, 2 steps) to 76 s (200 k-points, spin-polarised, 2 steps) on 16 vCPUs (AMD EPYC), summing to 2.7 min.", "r²SCAN single point with band energies (9 atoms, 200 k-points, bands at 139 k-points, spin-polarised): 82 s on 16 vCPUs (AMD EPYC).", "Together these used 85 vCPU-minutes."]}}